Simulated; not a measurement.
{"formula": "Zr3PdPt2ZnIn2", "space_group": "Amm2", "property": "electric field gradients and quadrupole couplings", "method": {"name": "r²SCAN", "program": "our DFT code", "known_error": "These runs use's own PAW data, which differ from the ground state's."}, "notes": ["The gradients are for atoms at rest. Vzz is the tensor's principal value of largest size. A coupling is the size of eQVzz/h, for the isotope's tabulated quadrupole moment Q (Stone, IAEA, INDC(NDS)-0833, 2021). A site's number counts its element's sites in the structure's order.", "Spin–orbit coupling is left out, which can move the gradients at and beside Pt and In. In our tests it moved some heavy elements' by next to nothing, and Bi's in Bi₂Se₃ by over half.", "We haven't compared a gradient at Pt with measurement, so the known error doesn't cover it."], "caution": "Some of these results are doubtful; see the notes after them.", "structure": {"cell": {"a": 3.494, "b": 12.963, "c": 7.452}, "sites": [["Zr", "2a", 0, 0, 0], ["Zr", "4d", 0, 0.1933, 0.3741], ["Pd", "2a", 0, 0, 0.5626], ["Pt", "4e", 0.5, 0.1654, 0.0883], ["Zn", "2b", 0.5, 0, 0.3094], ["In", "4e", 0.5, 0.1308, 0.7173]], "relaxed_in": "r²SCAN", "starting_structure": "a calculated one from the Open Quantum Materials Database"}, "values": {"sites": {"Zr1": {"Vzz_1e21_V_per_m2": 6.7, "asymmetry": 0.05, "isotope": "91Zr", "quadrupole_coupling_size_MHz": 28.5, "highest_NQR_line_MHz": 8.55}, "Zr2": {"Vzz_1e21_V_per_m2": 3.05, "asymmetry": 0.65, "isotope": "91Zr", "quadrupole_coupling_size_MHz": 13.0, "highest_NQR_line_MHz": 3.64}, "Pd": {"Vzz_1e21_V_per_m2": 6.34, "asymmetry": 0.38, "isotope": "105Pd", "quadrupole_coupling_size_MHz": 101, "highest_NQR_line_MHz": 29.5}, "Pt": {"Vzz_1e21_V_per_m2": 34.0, "asymmetry": 0.32, "Vzz_axis": "along a"}, "Zn": {"Vzz_1e21_V_per_m2": 1.35, "asymmetry": 0.63, "isotope": "67Zn", "quadrupole_coupling_size_MHz": 3.97, "highest_NQR_line_MHz": 1.12}, "In": {"Vzz_1e21_V_per_m2": 6.56, "asymmetry": 0.62, "isotope": "115In", "quadrupole_coupling_size_MHz": 122, "highest_NQR_line_MHz": 19.7}}}, "ground_state": {"method": "r²SCAN", "program": "our DFT code", "energy_above_hull_meV_per_atom": 0, "magnetic_order": "none"}, "notes_on_the_results": {"notes": ["By Löwdin's projections in our DFT code, Pt's d orbitals hold 8.92 electrons, and dxy + dx²−y² − (dxz + dyz)/2 − dz² is −0.02, with z along the axis of Vzz. These counts move charge from anions to cations, so they compare only between sites with like neighbours, and to about 0.03 electron. A positive imbalance makes Vzz more positive, but uneven p orbitals, which aren't counted, often outweigh it.", "The gradient at Pd and Pt is what is left of large parts that cancel. In our repeats of gradients over 0.3 × 10²¹ V/m² that passed our other checks, our DFT code's and VASP's sizes differed by over a quarter at 3 of 36 sites of Pd.", "At Zr1, Zr2, Pd, Zn and In, a coarser mesh of k-points may change the gradient by up to a quarter, or by 0.04 × 10²¹ V/m² where it is small."]}, "run_times": {"this_property": ["Our DFT code, r²SCAN single point with electric field gradients (9 atoms, 2,304 k-points): 2.8 min on 4 vCPUs (Intel Xeon).", "Our DFT code, r²SCAN single point with electric field gradients on a coarser k-mesh as a check (9 atoms, 1,080 k-points): 77 s on 4 vCPUs (Intel Xeon).", "Our DFT code, r²SCAN single point (9 atoms, 540 k-points): 52 s on 4 vCPUs (AMD EPYC).", "Together these used 20 vCPU-minutes."]}}